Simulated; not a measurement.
{"formula": "Ge3SiO8", "space_group": "P3_221", "property": "point defect", "of": {"defect": "Sb on Ge's site", "site": ["Ge", "3a", 0.2703, 0, "2/3"]}, "method": {"name": "DD-RSH-CAM supercell at one k-point, with the atoms relaxed from where r²SCAN left them after a search in PBEsol, and corrected for its size, with r²SCAN's changes of energy in a larger supercell of 144 atoms", "program": "VASP 6.6.1, with our DFT code for the band gap and the permittivities, and pydefect 0.10.1 for the correction", "known_error": "Seventeen donors' levels were 0.19 eV from measured ones on average, but the six deeper than 0.1 eV were 0.4 off and the worst 1.7; those tests had no larger supercell and no relaxation in the hybrid."}, "notes": ["An element's sites are numbered in the order in which the structure lists them.", "The remaining notes are on the crystal's structure and ground state.", "The gap in r²SCAN is typically 20 to 30% too narrow, by our tests."], "caution": "Some of these results are doubtful; see the notes after them.", "structure": {"cell": {"a": 9.944, "c": 5.6}, "sites": [["Ge", "3a", 0.2703, 0, "2/3"], ["Ge", "6c", 0.2274, 0.73, 0.0142], ["Si", "3a", 0.7774, 0, "2/3"], ["O", "6c", 0.0523, 0.7101, 0.109], ["O", "6c", 0.0579, 0.1987, 0.0944], ["O", "6c", 0.1476, 0.4494, 0.4339], ["O", "6c", 0.1943, 0.5485, 0.9233]], "relaxed_in": "r²SCAN", "starting_structure": "an ordered model of a disordered alloy, made by putting other elements into a structure from the Materials Project or the Crystallography Open Database and relaxing it with the learned potential PET-OMat"}, "values": {"stable_charges": null, "transition_levels": null}, "ground_state": {"method": "r²SCAN", "program": "our DFT code", "energy_above_hull_meV_per_atom": 51, "magnetic_order": "none"}, "notes_on_the_results": {"notes": ["Charges from +1 to −1 were calculated, in a supercell of 72 atoms whose images lie 9.9 Å apart. There, at one mean-value k-point, away from Γ, VASP relaxed 28 defect structures with PBEsol, and then, with r²SCAN, the best at each charge that the defect held. A relaxation stops, often at its first step in the second functional, once it is predicted to gain under 4 meV more in the first or 8 meV in the second, and that gain is counted. One that runs out of steps may have up to 50 meV left. The size correction (after Kumagai and Oba) uses a static permittivity of 5.5 to 5.7 by axis. Each of two sites of Ge had its own search through the charges. The numbers here are for the site Ge1, on which the defect costs least in r²SCAN, to within 0.05 eV, at a charge of −1.", "VASP then relaxed the perfect cell and three of the defect's structures in DD-RSH-CAM, on the same lattice. The perfect cell's atoms moved by up to 0.11 Å, which gained 2.16 eV, and the defect's structures were given the same moves beforehand. The valence-band top is the perfect cell's highest level, moved by r²SCAN's step from its k-point to the true top. The gap of 9.08 eV is DD-RSH-CAM's by our DFT code on r²SCAN's structure, plus the 0.58 eV by which relaxing widened it at the cell's k-point. DD-RSH-CAM's share of exact exchange falls from 100% at short range to 36% at long range, which is the inverse of the crystal's electronic permittivity, and is half way between at 0.4 Å.", "With r²SCAN, VASP also relaxed the states that are stable or nearly so in a larger supercell, of 144 atoms whose images lie 11.4 Å apart, and corrected them likewise. That changed their energies by +0.01 eV at +1, −0.07 eV at 0 and +0.14 eV at −1. DD-RSH-CAM wasn't run in that cell, and its energies at those charges are given the same changes. A still larger cell might move a level by up to as much again, either way.", "Its levels in DD-RSH-CAM aren't settled, since not every run finished soundly.", "Counting from the valence-band top, the study from r²SCAN's energies, in HSE06's gap of 5.9 eV, has (+1/0) at 3.72 eV; (0/−1) at 3.82 eV. That puts (+1/0) 2.13 eV and (0/−1) 2.03 eV below HSE06's conduction-band bottom.", "These further numbers aren't settled. A state at a charge of −1 isn't counted, since in the hybrid even the atoms far from the defect moved a long way. If it is counted, then by DD-RSH-CAM's own states, at +1, 0 and −1, (+1/−1) lies 3.20 eV below the conduction-band bottom."]}, "run_times": {"this_property": ["Our DFT code, r²SCAN DFPT permittivity and Born charges with their ground state (36 atoms, 36 k-points, further k-points of its own for the field's response): 45 s on 16 vCPUs (AMD EPYC).", "Our DFT code, RPA@r²SCAN dielectric matrix at one q-point with its ground state (36 atoms, 2 k-points, 2,000 empty bands, 150 eV screening cutoff): 2.3 min on 16 vCPUs (AMD EPYC).", "Our DFT code, DD-RSH-CAM single point (36 atoms, 16 k-points): 2.1 min on 16 vCPUs (AMD EPYC).", "Our DFT code, DD-RSH-CAM's screened stand-in single point with band energies (36 atoms, 16 k-points, bands at 2 k-points): 2.1 min on 16 vCPUs (AMD EPYC 9R45).", "Our DFT code, r²SCAN single point (36 atoms, 36 k-points): 34 s on 4 vCPUs (Intel Xeon 6975P-C).", "Our DFT code, HSE06 single point with band energies (36 atoms, 16 k-points, bands at 2 k-points): 92 s on 16 vCPUs (AMD EPYC).", "Our DFT code, r²SCAN single point with band energies (36 atoms, 36 k-points, bands at 4 k-points): 26 s on 4 vCPUs (AMD EPYC).", "Our DFT code, r²SCAN DFPT Γ-point phonons, permittivity and Born charges with their ground state (36 atoms, 36 k-points, further k-points of its own for the field's response): 3.3 min on 16 vCPUs (AMD EPYC).", "pydefect, finite-size charge corrections, 29 runs: 2 to 3 s each on 4 vCPUs (AMD EPYC), summing to 71 s.", "Its runs, timed or not, include those on the perfect crystal, and the semilocal search for the defect's structures."]}}